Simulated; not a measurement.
{"material": "amorphous SiO₂/largely crystalline HfO₂ with an oxide layer of 50% Al and 50% Ta, at 10.9×10¹⁴ cations/cm²", "family": "thinner and thicker dipole layers between amorphous silica and largely crystalline hafnia", "design": {"dopant": "Ta", "codopant": "Al", "share": 50, "cations": 12}, "added_cations_1e14_per_cm2": {"Al": 5.44, "Ta": 5.44}, "method": "Learned potentials made this structure. NEP89 quenched the two films, and PET-MAD relaxed them, and then, with every mass set to 25 u, melted the middle of the stack at 5000 K, held it at 3200 K for 4.5 ps, cooled it to 1400 K in 9 ps and then to 100 K, and relaxed it. r²SCAN at 500 eV (PAW, Γ point, dipole correction) then relaxed it for up to 12 steps, towards 0.12 eV/Å. Atoms tagged 0 stayed where the potentials put them, and those tagged 2 moved as one body. The undoped stacks' and crystalline oxides' values were calculated beforehand in the DFT code, with the same PAW files. A threshold shift is the vacuum step of a blank, which is the same stack with a layer of HfO₂, less this stack's. The blank's layer has as many cations as this one. What HSE06 adds to the blank is taken from a blank with eight. No cell was tested for whether bonds still join the silica to the hafnia.", "check_against_measurements": "At this dose the method failed its check. With La, Al and Y, mean shifts from the blank were 0.37 V off, where predicting no shift gives 0.29, though the three came out in the measured order. From the stack with no layer, which wasn't the check's zero, they were 0.20 V off. The measured values were interpolated or scaled from other doses, and the other elements and quantities are unchecked at this one. Measured with Al alone, in other stacks: +40 mV for each 10¹⁴/cm² (Suarez-Segovia et al., IEEE Electron Device Letters), and +0.12 V for 0.56 nm of its oxide (Zheng et al., IEEE Transactions on Electron Devices, 2022). Measured with Ta alone, in other stacks: about +0.1 V from a cap of unknown dose (Sato et al., VLSI Symposium 2008).", "limits": "There is no silicon channel, gate metal or fixed charge, and the layer was put at the interface by hand. The potentials have no explicit long-range electrostatics. PET-MAD's energies favour large dipoles more than r²SCAN's do, so it probably exaggerates differences between layers. The slab's free faces can set its gap. The melt's height is fixed by an assumed volume for each oxide, which the added thickness mostly repeats.", "note": "This is one small glass. Its step scatters from glass to glass by 0.6 to 1.2 V, depending on the layer, so only the mean of many is a prediction. A state's shares are as the DFT code divides it among the atoms, and another division would give other shares.", "zero_of_the_shifts": "The blank only adds HfO₂ to HfO₂, which should shift nothing, yet its vacuum step lies 0.41 ± 0.05 V from that of the stack with no layer, for an unknown cause. So the zero of these shifts is unsure by about that much, and those from the blank were mostly more negative than the measured ones.", "threshold_shift_of_all_cells_V": {"mean": 0.024, "standard_error": 0.073, "cells": 128, "mean_from_the_stack_with_no_layer": 0.434}, "r2SCAN": {"vacuum_step_hafnia_less_silica_eV": -1.265, "slab_gap_eV": 3.68, "highest_filled_state_shares": {"O": 0.96, "Si": 0.02, "Hf": 0.0, "Al": 0.02, "Ta": 0.0}, "lowest_empty_state_shares": {"O": 0.37, "Si": 0.0, "Hf": 0.11, "Al": 0.0, "Ta": 0.51}, "threshold_shift_V": 0.217, "largest_force_left_eV_per_angstrom": 0.076, "dopants": {"Al": {"effective_coordination_number": 4.37, "oxygen_bond_angstrom": 1.795, "share_of_its_oxygens_on_Si": 0.44, "share_of_its_oxygens_on_Hf": 0.52}, "Ta": {"effective_coordination_number": 4.87, "oxygen_bond_angstrom": 1.933, "share_of_its_oxygens_on_Si": 0.31, "share_of_its_oxygens_on_Hf": 0.5}}, "Si_O_Si_bridges": 37, "oxygens_on_one_Si": 21, "O_O_bonds": 0}, "structure_from_the_learned_potentials": {"cell_angstrom": [10.5, 10.5, 30.0], "elements": "O O Si O O Si O O O O Si Si O Si O O Si Si Si O Si O O O Si Si O O O O Si Si O O O O Si O O O O O Si O Si Si O Si O O O O Si O O O O O O O O Si O Si Si Si O O Si O O O O O Hf O O O O O O Hf Hf Hf Hf O Hf Hf O O O O O O O Hf O Hf O O O O O O Hf O Hf Hf O O Hf O Hf O O O O O Hf Hf Hf O O Hf O O O Hf O O O Hf Hf O O Hf O O O O Hf Hf O O O O Al O Al O O Al O O Al Al O Ta Ta O O Al O O O O O Ta O O O O O Ta O O O Ta Ta O", "tags": "100111001101111001110010100101000110100000010100001100010110011111110101211221212111122111112222212112211222112221221111111122221112212212112222111111111111111111111111111111111111", "positions_angstrom": [[7.744, 8.345, 12.868], [4.109, 6.675, 7.218], [1.584, 4.051, 7.742], [0.998, 0.424, 12.128], [9.032, 0.052, 13.599], [2.583, 5.372, 10.263], [2.352, 7.379, 5.465], [8.678, 5.124, 7.359], [2.389, 0.937, 9.831], [8.896, 3.231, 9.454], [1.629, 8.667, 6.186], [8.689, 9.027, 13.95], [1.184, 6.919, 16.394], [2.216, 8.408, 9.316], [5.894, 10.107, 12.018], [1.655, 8.47, 7.812], [7.398, 9.168, 8.275], [3.783, 7.451, 14.196], [1.047, 0.259, 10.562], [2.907, 3.379, 13.552], [3.836, 0.393, 6.043], [2.869, 3.189, 7.274], [0.484, 1.905, 14.594], [0.127, 3.354, 7.577], [6.814, 3.024, 12.045], [7.943, 5.652, 5.995], [7.91, 9.407, 5.175], [1.103, 9.17, 10.196], [6.96, 10.434, 7.354], [2.449, 6.897, 9.799], [5.672, 6.67, 7.638], [6.789, 10.482, 5.734], [5.194, 10.15, 5.493], [3.63, 9.21, 9.403], [5.18, 0.829, 9.868], [5.534, 3.272, 6.4], [10.4, 1.978, 16.064], [0.074, 8.82, 5.698], [6.182, 8.06, 8.334], [6.534, 6.389, 6.307], [7.602, 4.289, 5.122], [2.514, 9.981, 5.791], [3.943, 3.288, 6.044], [3.522, 8.57, 13.117], [9.007, 8.393, 5.9], [6.459, 0.247, 10.689], [3.984, 0.674, 7.649], [2.973, 6.073, 6.212], [8.116, 2.613, 7.025], [3.692, 1.853, 5.29], [10.139, 0.895, 9.891], [1.789, 4.354, 9.315], [9.042, 3.619, 7.873], [3.614, 4.779, 5.39], [7.008, 1.477, 5.089], [4.12, 4.945, 10.487], [8.846, 6.849, 5.348], [1.717, 5.224, 11.657], [9.802, 2.449, 11.952], [8.65, 8.45, 7.499], [5.913, 5.393, 8.606], [3.779, 0.325, 9.211], [7.477, 1.64, 11.059], [9.209, 2.064, 10.54], [4.133, 2.284, 13.456], [5.715, 5.306, 10.281], [9.362, 4.564, 19.338], [6.684, 4.124, 10.856], [7.038, 2.917, 5.859], [7.455, 9.816, 9.776], [1.665, 5.462, 6.964], [5.271, 2.727, 12.398], [0.524, 5.97, 24.904], [3.394, 0.587, 16.679], [2.627, 4.374, 20.772], [8.164, 7.711, 22.896], [5.443, 0.716, 23.091], [9.53, 8.531, 17.245], [8.208, 2.459, 24.85], [4.159, 9.398, 21.099], [0.518, 2.47, 24.909], [5.887, 7.962, 16.063], [2.7, 7.67, 20.774], [2.411, 7.917, 17.43], [5.448, 5.893, 19.227], [0.516, 9.473, 24.911], [6.916, 4.21, 24.477], [8.018, 7.613, 20.84], [9.361, 9.53, 21.208], [3.977, 7.858, 19.009], [5.931, 9.513, 17.45], [5.73, 6.479, 17.294], [8.164, 4.208, 22.892], [8.208, 9.456, 24.856], [5.443, 4.216, 23.087], [1.666, 7.721, 24.482], [0.193, 0.718, 23.093], [2.284, 0.887, 20.88], [2.914, 7.727, 22.895], [3.925, 2.461, 21.276], [0.684, 0.809, 19.42], [8.164, 0.708, 22.897], [5.443, 7.719, 23.089], [9.291, 2.399, 21.14], [5.115, 2.504, 19.622], [0.191, 7.72, 23.095], [4.328, 2.466, 23.376], [6.914, 7.711, 24.48], [3.306, 1.165, 19.177], [3.786, 7.904, 15.805], [1.664, 0.72, 24.485], [8.213, 5.955, 24.85], [9.579, 2.465, 23.379], [6.714, 2.502, 20.943], [5.767, 2.464, 24.904], [2.959, 9.472, 24.855], [4.086, 4.296, 19.303], [9.184, 3.067, 16.172], [7.97, 4.174, 20.737], [0.042, 9.202, 19.382], [0.03, 2.847, 19.358], [1.397, 2.683, 20.964], [1.386, 7.407, 19.135], [7.911, 0.742, 20.69], [2.915, 4.219, 22.891], [2.964, 5.971, 24.846], [2.962, 2.474, 24.853], [9.581, 5.965, 23.378], [0.976, 2.208, 17.309], [9.297, 5.883, 21.369], [4.092, 6.089, 21.107], [9.577, 9.468, 23.382], [6.913, 0.711, 24.482], [6.044, 0.61, 19.524], [5.771, 5.964, 24.901], [4.331, 5.967, 23.373], [6.638, 4.085, 18.882], [0.193, 4.215, 23.093], [1.478, 6.053, 21.192], [1.565, 9.402, 20.822], [1.669, 4.218, 24.48], [4.327, 9.468, 23.38], [5.766, 9.464, 24.908], [2.914, 0.725, 22.898], [7.718, 3.22, 13.331], [5.281, 9.939, 14.834], [10.053, 7.353, 15.965], [1.243, 4.519, 19.262], [10.307, 1.173, 13.138], [8.995, 5.97, 15.894], [3.576, 0.868, 13.064], [6.707, 6.988, 12.745], [5.416, 7.11, 14.111], [7.634, 5.758, 13.549], [2.072, 0.833, 17.875], [4.573, 9.972, 13.143], [8.525, 10.117, 18.945], [5.128, 0.826, 16.156], [8.475, 4.627, 14.703], [6.046, 6.599, 11.179], [6.544, 7.756, 19.373], [0.085, 5.922, 19.919], [1.523, 9.626, 17.778], [9.764, 0.514, 16.466], [8.549, 2.199, 18.661], [10.472, 4.663, 14.023], [7.692, 8.927, 15.453], [7.358, 2.921, 17.314], [4.859, 2.206, 14.917], [6.803, 5.833, 20.79], [5.474, 2.284, 17.572], [9.518, 7.43, 19.565], [7.214, 1.113, 16.417], [5.48, 9.305, 19.671], [6.811, 9.419, 21.097], [2.757, 6.194, 14.091], [9.964, 8.192, 14.447], [8.337, 10.006, 17.048], [1.706, 4.794, 13.439], [7.034, 4.17, 15.962]]}, "structure_after_r2SCAN": {"cell_angstrom": [10.5, 10.5, 30.0], "elements": "O O Si O O Si O O O O Si Si O Si O O Si Si Si O Si O O O Si Si O O O O Si Si O O O O Si O O O O O Si O Si Si O Si O O O O Si O O O O O O O O Si O Si Si Si O O Si O O O O O Hf O O O O O O Hf Hf Hf Hf O Hf Hf O O O O O O O Hf O Hf O O O O O O Hf O Hf Hf O O Hf O Hf O O O O O Hf Hf Hf O O Hf O O O Hf O O O Hf Hf O O Hf O O O O Hf Hf O O O O Al O Al O O Al O O Al Al O Ta Ta O O Al O O O O O Ta O O O O O Ta O O O Ta Ta O", "tags": "100111001101111001110010100101000110100000010100001100010110011111110101211221212111122111112222212112211222112221221111111122221112212212112222111111111111111111111111111111111111", "positions_angstrom": [[7.839, 8.385, 12.706], [4.109, 6.675, 7.218], [1.584, 4.051, 7.742], [1.021, 0.452, 12.076], [9.06, 0.123, 13.514], [2.583, 5.381, 10.252], [2.352, 7.379, 5.465], [8.678, 5.124, 7.359], [2.405, 0.945, 9.801], [8.89, 3.257, 9.446], [1.629, 8.667, 6.186], [8.763, 9.075, 13.794], [1.255, 6.954, 16.174], [2.216, 8.413, 9.313], [5.949, 10.083, 11.967], [1.655, 8.47, 7.812], [7.398, 9.168, 8.275], [3.919, 7.357, 14.068], [1.059, 0.274, 10.515], [2.941, 3.288, 13.373], [3.836, 0.393, 6.043], [2.869, 3.189, 7.274], [0.578, 2.003, 14.446], [0.127, 3.354, 7.577], [6.821, 3.012, 11.973], [7.943, 5.652, 5.995], [7.91, 9.407, 5.175], [1.102, 9.182, 10.182], [6.96, 10.434, 7.354], [2.441, 6.899, 9.783], [5.672, 6.67, 7.638], [6.789, 10.482, 5.734], [5.194, 10.15, 5.493], [3.634, 9.207, 9.411], [5.209, 0.814, 9.836], [5.534, 3.272, 6.4], [10.51, 2.077, 15.921], [0.074, 8.82, 5.698], [6.182, 8.06, 8.334], [6.534, 6.389, 6.307], [7.602, 4.289, 5.122], [2.514, 9.981, 5.791], [3.943, 3.288, 6.044], [3.612, 8.46, 12.983], [9.007, 8.393, 5.9], [6.494, 0.246, 10.65], [3.984, 0.674, 7.649], [2.973, 6.073, 6.212], [8.116, 2.613, 7.025], [3.692, 1.853, 5.29], [10.153, 0.916, 9.846], [1.802, 4.347, 9.313], [9.042, 3.619, 7.873], [3.614, 4.779, 5.39], [7.008, 1.477, 5.089], [4.12, 4.964, 10.488], [8.846, 6.849, 5.348], [1.716, 5.244, 11.644], [9.822, 2.495, 11.896], [8.65, 8.45, 7.499], [5.913, 5.393, 8.606], [3.794, 0.318, 9.203], [7.508, 1.642, 10.999], [9.22, 2.075, 10.499], [4.159, 2.196, 13.295], [5.712, 5.318, 10.257], [9.475, 4.639, 19.114], [6.684, 4.142, 10.825], [7.038, 2.917, 5.859], [7.504, 9.819, 9.761], [1.665, 5.462, 6.964], [5.282, 2.621, 12.22], [0.637, 6.056, 24.679], [3.479, 0.644, 16.491], [2.734, 4.444, 20.556], [8.277, 7.797, 22.67], [5.556, 0.802, 22.865], [9.671, 8.617, 17.034], [8.321, 2.545, 24.624], [4.254, 9.485, 20.898], [0.631, 2.556, 24.684], [5.985, 8.012, 15.918], [2.793, 7.738, 20.561], [2.482, 7.95, 17.222], [5.55, 5.956, 19.046], [0.63, 9.558, 24.685], [7.029, 4.296, 24.252], [8.114, 7.699, 20.621], [9.471, 9.62, 20.979], [4.049, 7.949, 18.799], [5.965, 9.576, 17.279], [5.837, 6.526, 17.133], [8.277, 4.294, 22.666], [8.321, 9.542, 24.63], [5.556, 4.301, 22.862], [1.779, 7.807, 24.256], [0.306, 0.804, 22.868], [2.39, 0.944, 20.674], [3.027, 7.813, 22.669], [4.027, 2.53, 21.058], [0.803, 0.877, 19.191], [8.277, 0.793, 22.672], [5.556, 7.804, 22.864], [9.41, 2.484, 20.926], [5.222, 2.565, 19.421], [0.304, 7.806, 22.869], [4.441, 2.552, 23.151], [7.027, 7.797, 24.255], [3.421, 1.202, 18.98], [3.89, 7.867, 15.653], [1.777, 0.806, 24.259], [8.326, 6.041, 24.625], [9.692, 2.551, 23.153], [6.82, 2.584, 20.74], [5.88, 2.55, 24.679], [3.072, 9.558, 24.629], [4.198, 4.354, 19.102], [9.288, 3.151, 16.042], [8.091, 4.245, 20.52], [0.14, 9.267, 19.157], [0.153, 2.922, 19.153], [1.508, 2.75, 20.743], [1.459, 7.442, 18.919], [8.017, 0.826, 20.469], [3.028, 4.304, 22.666], [3.077, 6.056, 24.62], [3.075, 2.559, 24.628], [9.694, 6.05, 23.153], [1.114, 2.305, 17.127], [9.413, 5.966, 21.14], [4.203, 6.171, 20.882], [9.69, 9.553, 23.156], [7.026, 0.796, 24.256], [6.164, 0.688, 19.319], [5.884, 6.05, 24.676], [4.444, 6.053, 23.147], [6.742, 4.146, 18.677], [0.306, 4.301, 22.868], [1.587, 6.124, 20.986], [1.666, 9.463, 20.592], [1.782, 4.304, 24.254], [4.44, 9.554, 23.154], [5.879, 9.549, 24.682], [3.027, 0.81, 22.672], [7.7, 3.214, 13.274], [5.343, 9.908, 14.711], [10.129, 7.409, 15.766], [1.361, 4.595, 19.048], [10.34, 1.224, 13.053], [8.991, 6.082, 15.714], [3.594, 0.77, 12.956], [6.82, 7.016, 12.602], [5.563, 7.085, 13.987], [7.817, 5.767, 13.275], [2.17, 0.882, 17.691], [4.611, 9.895, 13.049], [8.619, 10.171, 18.726], [5.223, 0.842, 16.001], [8.557, 4.689, 14.538], [6.061, 6.638, 11.094], [6.622, 7.835, 19.184], [0.196, 6.003, 19.693], [1.64, 9.674, 17.571], [9.914, 0.605, 16.315], [8.654, 2.257, 18.49], [10.546, 4.697, 13.988], [7.786, 8.966, 15.293], [7.452, 2.987, 17.139], [4.936, 2.187, 14.729], [6.924, 5.904, 20.572], [5.573, 2.33, 17.372], [9.601, 7.509, 19.341], [7.32, 1.157, 16.232], [5.569, 9.39, 19.471], [6.922, 9.51, 20.884], [2.957, 6.054, 14.014], [10.059, 8.255, 14.253], [8.471, 10.089, 16.834], [1.786, 4.738, 13.392], [7.106, 4.221, 15.779]]}, "run_times": ["melt and quench of 2 cells with the learned potential PET-MAD, 64 runs (180 atoms): 3,320 to 6,117 s each on 4 vCPUs (AMD EPYC, Intel Xeon).", "r²SCAN relaxation, 128 runs (180 atoms): 128 to 906 s each on 16 vCPUs (AMD EPYC, Intel Xeon).", "HSE06 single point, 4 runs (180 atoms): 454 to 671 s each on 16 vCPUs (AMD EPYC)."]}